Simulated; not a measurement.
{"formula": "RhZnGa4", "space_group": "I4/mcm", "property": "Bader charges", "method": {"name": "r²SCAN, with Bader's analysis of the density", "program": "our DFT code", "known_error": "In our tests on over 100 crystals, our DFT code's and VASP's mean charges of an element differed by 0.01 e in the median, and by about 0.3 e at most, in perchlorates, where our DFT code's match a calculation with all the electrons."}, "notes": ["A Bader charge is not an oxidation state: in a salt it's usually smaller, and in an alloy it also counts how the atoms share the space.", "Our own script averages the atoms' charges, and gives any maximum of the density on a bond between two like atoms of a non-metal or metalloid to those atoms.", "Electrons between the atoms, as in an electride, count as an atom's unless the density has a maximum there."], "structure": {"cell": {"a": 6.274, "c": 9.888}, "sites": [["Rh", "4a", 0, 0, 0.25], ["Zn", "4c", 0, 0, 0], ["Ga", "16l", 0.1509, 0.6509, 0.1401]], "relaxed_in": "r²SCAN", "starting_structure": "a calculated one from the Alexandria database"}, "values": {"mean_charges_e": {"Rh": -1.03, "Zn": 0.23, "Ga": 0.2}, "mean_basin_volumes_Å3": {"Rh": 18.2, "Zn": 13.7, "Ga": 16.3}}, "ground_state": {"method": "r²SCAN", "program": "our DFT code", "energy_above_hull_meV_per_atom": 29, "magnetic_order": "none"}, "run_times": {"this_property": ["Our DFT code, r²SCAN single point with Bader charges (12 atoms, 8×8×8 k-mesh): 46 s on 4 vCPUs (AMD EPYC)."]}}